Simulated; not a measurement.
{"material": "amorphous SiO₂/largely crystalline HfO₂ with an oxide layer of 50% Dy and 50% Ra, at 3.6×10¹⁴ cations/cm²", "family": "thinner and thicker dipole layers between amorphous silica and largely crystalline hafnia", "design": {"dopant": "Ra", "codopant": "Dy", "share": 50, "cations": 4}, "added_cations_1e14_per_cm2": {"Dy": 1.81, "Ra": 1.81}, "method": "Learned potentials made this structure. NEP89 quenched the two films, and PET-MAD relaxed them, and then, with every mass set to 25 u, melted the middle of the stack at 5000 K, held it at 3200 K for 4.5 ps, cooled it to 1400 K in 9 ps and then to 100 K, and relaxed it. r²SCAN in our DFT code at 500 eV (PAW, Γ point, dipole correction) then relaxed it for up to 12 steps, towards 0.12 eV/Å. Atoms tagged 0 stayed where the potentials put them, and those tagged 2 moved as one body. The undoped stacks' and crystalline oxides' values were calculated beforehand in our DFT code, with the same PAW files. A threshold shift is the vacuum step of a blank, which is the same stack with a layer of HfO₂, less this stack's. The learned potential is poor for open 4f shells, so it melted Y in place of Dy, and only the DFT relaxation tells the two apart. There Dy is trivalent, with its 4f electrons held in the core, so their levels are left out of the gap. The blank's layer has as many cations as this one. What HSE06 adds to the blank is taken from a blank with eight. No cell was tested for whether bonds still join the silica to the hafnia.", "check_against_measurements": "At this dose the method failed its check. With La, Al and Y, mean shifts from the blank were 0.165 V off, where predicting no shift gives 0.166, though the three came out in the measured order. From the stack with no layer, which wasn't the check's zero, they were 0.05 V off. The measured values were interpolated or scaled from other doses, and the other elements and quantities are unchecked at this one. Measured with Dy alone, in other stacks: about −0.25 V from a 1 nm cap, of which an unknown share reached the interface (Van Elshocht et al., Journal of Vacuum Science and Technology B 27, 209, 2009). No measured shift was compared for Ra.", "limits": "There is no silicon channel, gate metal or fixed charge, and the layer was put at the interface by hand. The potentials have no explicit long-range electrostatics. PET-MAD's energies favour large dipoles more than r²SCAN's do, so it probably exaggerates differences between layers. The slab's free faces can set its gap. The melt's height is fixed by an assumed volume for each oxide, which the added thickness mostly repeats.", "note": "This is one small glass. Its step scatters from glass to glass by 0.6 to 1.2 V, depending on the layer, so only the mean of many is a prediction. A state's shares are as our DFT code divides it among the atoms, and another division would give other shares.", "caution": "Some of these results are doubtful; see the notes after them.", "zero_of_the_shifts": "The blank only adds HfO₂ to HfO₂, which should shift nothing, yet its vacuum step lies 0.21 ± 0.05 V from that of the stack with no layer, for an unknown cause. So the zero of these shifts is unsure by about that much, and those from the blank were mostly more negative than the measured ones.", "threshold_shift_of_all_cells_V": {"mean": -0.518, "standard_error": 0.079, "cells": 128, "mean_from_the_stack_with_no_layer": -0.305}, "r2SCAN": {"vacuum_step_hafnia_less_silica_eV": -0.308, "slab_gap_eV": 3.675, "highest_filled_state_shares": {"Si": 0.0, "O": 0.95, "Hf": 0.05, "Ra": 0.0, "Dy": 0.0}, "lowest_empty_state_shares": {"Si": 0.11, "O": 0.6, "Hf": 0.12, "Ra": 0.04, "Dy": 0.13}, "threshold_shift_V": -1.664, "largest_force_left_eV_per_angstrom": 0.465, "dopants": {"Dy": {"effective_coordination_number": 4.64, "oxygen_bond_angstrom": 2.234, "share_of_its_oxygens_on_Si": 0.64, "share_of_its_oxygens_on_Hf": 0.82}, "Ra": {"effective_coordination_number": 6.68, "oxygen_bond_angstrom": 2.888, "share_of_its_oxygens_on_Si": 0.17, "share_of_its_oxygens_on_Hf": 1.0}}, "Si_O_Si_bridges": 42, "oxygens_on_one_Si": 12, "O_O_bonds": 0}, "structure_from_the_learned_potentials": {"cell_angstrom": [10.5, 10.5, 28.0], "elements": "Si O O O O O Si Si Si O O Si O O O O Si O Si O O Si Si O O O Si O O Si O O Si Si O Si O Si O O Si Si Si O O O O O Si O O O O O O O O O Si O O O Si O Si O Si O O O Si O Hf Hf Hf O O O O O O O O O O O O Hf Hf Hf O O Hf Hf Hf O Hf Hf O Hf Hf O O O O O Hf O O O Hf Hf O Hf O O O Hf O Hf O O O O O O O O Hf O O O O O O Hf Hf Hf O Hf O O O O Ra O Dy O Ra O O O Dy", "tags": "111000101110100101011000000101000111100011001001010100101011011010010101222211222112211111121122212121211122111121112212211112222212212122211122111111111", "positions_angstrom": [[9.838, 3.631, 12.864], [9.033, 5.231, 9.857], [4.231, 0.114, 10.038], [1.648, 9.165, 5.612], [3.771, 7.743, 5.234], [7.476, 1.032, 5.875], [0.636, 6.475, 12.613], [8.667, 5.42, 8.288], [4.797, 5.46, 15.362], [1.947, 0.991, 11.4], [6.862, 3.908, 10.295], [5.131, 8.196, 6.021], [9.659, 2.803, 14.236], [7.151, 5.95, 8.168], [3.136, 3.356, 7.177], [7.123, 6.471, 11.108], [9.757, 3.975, 6.266], [9.934, 4.563, 18.907], [4.71, 3.02, 7.149], [1.039, 1.937, 16.891], [2.018, 4.466, 9.349], [0.182, 9.459, 6.228], [2.316, 7.725, 5.93], [6.136, 0.165, 7.897], [9.752, 8.157, 5.891], [8.655, 4.036, 7.454], [6.038, 0.501, 6.338], [3.981, 0.807, 12.752], [9.465, 2.635, 5.46], [2.353, 5.713, 10.383], [4.958, 1.707, 6.211], [1.26, 6.576, 5.511], [10.224, 6.617, 6.076], [3.349, 0.069, 11.429], [0.354, 4.905, 13.053], [5.787, 2.704, 10.167], [10.15, 10.385, 12.681], [5.891, 5.716, 7.179], [1.317, 1.88, 8.479], [0.708, 3.971, 6.983], [5.798, 10.462, 9.482], [7.832, 5.01, 10.926], [0.189, 0.71, 8.638], [9.818, 6.382, 7.647], [8.208, 8.872, 11.561], [0.458, 9.828, 7.804], [9.933, 0.17, 5.512], [6.522, 1.227, 10.238], [9.016, 1.282, 6.228], [3.2, 5.347, 11.744], [6.062, 6.858, 6.005], [10.273, 0.41, 10.149], [9.345, 1.273, 7.849], [4.539, 5.926, 8.071], [2.948, 9.036, 11.65], [2.402, 7.455, 7.54], [1.003, 6.401, 11.02], [9.585, 5.311, 5.338], [0.317, 0.912, 11.572], [4.738, 2.928, 11.345], [4.741, 8.423, 7.592], [3.278, 7.016, 9.876], [9.151, 9.009, 12.878], [5.104, 2.772, 8.694], [6.839, 8.096, 11.193], [5.697, 9.625, 5.515], [1.774, 3.389, 8.048], [10.47, 2.498, 11.845], [5.662, 4.224, 6.58], [8.455, 4.322, 12.297], [3.788, 7.325, 8.347], [6.293, 8.948, 9.907], [4.459, 4.427, 22.326], [7.959, 9.679, 22.344], [6.209, 1.762, 21.229], [7.959, 0.647, 20.952], [4.281, 3.369, 17.5], [1.886, 6.979, 13.547], [6.21, 8.385, 22.713], [4.46, 3.174, 20.741], [7.963, 8.429, 20.759], [3.648, 1.242, 16.486], [10.016, 7.605, 12.887], [6.207, 5.574, 22.759], [6.206, 0.328, 22.765], [2.238, 2.095, 14.413], [4.362, 5.935, 16.888], [3.715, 7.464, 12.608], [4.183, 5.075, 18.851], [4.466, 8.192, 18.171], [5.955, 7.006, 19.041], [4.459, 0.646, 20.944], [1.835, 8.168, 15.393], [10.052, 5.547, 17.149], [4.458, 9.681, 22.341], [0.958, 0.648, 20.945], [0.959, 4.428, 22.332], [6.881, 6.122, 17.376], [4.461, 8.426, 20.758], [3.546, 0.274, 14.704], [7.957, 4.427, 22.33], [3.112, 8.607, 16.748], [2.709, 0.331, 22.762], [6.138, 7.959, 16.671], [1.216, 4.363, 16.801], [1.316, 10.069, 15.061], [2.71, 7.017, 21.238], [9.705, 3.135, 22.705], [8.653, 6.905, 17.76], [8.436, 4.327, 16.848], [2.731, 3.117, 16.184], [0.942, 3.11, 18.689], [9.712, 8.387, 22.715], [4.451, 1.439, 18.38], [0.423, 7.094, 16.169], [2.435, 4.375, 19.09], [7.96, 5.902, 20.946], [9.708, 1.765, 21.233], [3.167, 6.912, 19.085], [9.71, 7.018, 21.24], [2.711, 5.576, 22.759], [6.474, 1.895, 18.927], [9.605, 1.971, 19.076], [8.926, 0.876, 16.159], [2.628, 1.719, 19.133], [2.71, 3.135, 22.697], [0.954, 3.175, 20.747], [9.71, 0.33, 22.766], [2.709, 1.764, 21.228], [7.958, 3.175, 20.744], [6.363, 5.13, 15.552], [9.709, 5.575, 22.759], [0.96, 5.9, 20.945], [5.082, 10.056, 18.37], [0.959, 8.426, 20.758], [8.05, 3.357, 18.707], [0.959, 9.682, 22.34], [6.21, 7.018, 21.238], [6.208, 3.133, 22.698], [0.112, 1.228, 15.347], [4.693, 6.591, 14.218], [5.671, 8.181, 12.326], [4.46, 5.9, 20.941], [2.709, 8.388, 22.712], [8.11, 9.738, 18.193], [3.62, 8.823, 14.169], [6.098, 8.643, 14.618], [3.893, 4.178, 14.764], [7.027, 2.429, 15.067], [6.417, 4.583, 18.628], [5.52, 0.156, 14.959], [8.229, 9.128, 14.165], [3.206, 3.208, 12.678]]}, "structure_after_r2SCAN": {"cell_angstrom": [10.5, 10.5, 28.0], "elements": "Si O O O O O Si Si Si O O Si O O O O Si O Si O O Si Si O O O Si O O Si O O Si Si O Si O Si O O Si Si Si O O O O O Si O O O O O O O O O Si O O O Si O Si O Si O O O Si O Hf Hf Hf O O O O O O O O O O O O Hf Hf Hf O O Hf Hf Hf O Hf Hf O Hf Hf O O O O O Hf O O O Hf Hf O Hf O O O Hf O Hf O O O O O O O O Hf O O O O O O Hf Hf Hf O Hf O O O O Ra O Dy O Ra O O O Dy", "tags": "111000101110100101011000000101000111100011001001010100101011011010010101222211222112211111121122212121211122111121112212211112222212212122211122111111111", "positions_angstrom": [[9.953, 3.539, 12.822], [9.078, 5.193, 9.83], [4.268, 0.004, 9.98], [1.648, 9.165, 5.612], [3.771, 7.743, 5.234], [7.476, 1.032, 5.875], [0.731, 6.397, 12.597], [8.667, 5.42, 8.288], [5.088, 5.21, 15.192], [1.979, 0.818, 11.297], [6.926, 3.851, 10.271], [5.131, 8.196, 6.021], [9.809, 2.666, 14.151], [7.151, 5.95, 8.168], [3.136, 3.356, 7.177], [7.204, 6.404, 11.098], [9.757, 3.975, 6.266], [10.248, 4.193, 18.704], [4.71, 3.02, 7.149], [1.358, 1.636, 16.862], [2.03, 4.444, 9.326], [0.182, 9.459, 6.228], [2.316, 7.725, 5.93], [6.136, 0.165, 7.897], [9.752, 8.157, 5.891], [8.655, 4.036, 7.454], [6.038, 0.501, 6.338], [4.036, 0.73, 12.652], [9.465, 2.635, 5.46], [2.4, 5.666, 10.366], [4.958, 1.707, 6.211], [1.26, 6.576, 5.511], [10.224, 6.617, 6.076], [3.395, -0.047, 11.378], [0.443, 4.828, 13.018], [5.822, 2.67, 10.151], [10.225, 10.317, 12.66], [5.891, 5.716, 7.179], [1.317, 1.88, 8.479], [0.708, 3.971, 6.983], [5.844, 10.406, 9.478], [7.906, 4.937, 10.923], [0.189, 0.71, 8.638], [9.818, 6.382, 7.647], [8.329, 8.791, 11.512], [0.458, 9.828, 7.804], [9.933, 0.17, 5.512], [6.541, 1.184, 10.227], [9.016, 1.282, 6.228], [3.263, 5.264, 11.693], [6.062, 6.858, 6.005], [10.248, 0.385, 10.129], [9.345, 1.273, 7.849], [4.539, 5.926, 8.071], [3.04, 8.922, 11.655], [2.402, 7.455, 7.54], [1.054, 6.342, 10.997], [9.585, 5.311, 5.338], [0.372, 0.835, 11.536], [4.783, 2.893, 11.322], [4.741, 8.423, 7.592], [3.303, 6.992, 9.87], [9.25, 8.923, 12.849], [5.104, 2.772, 8.694], [6.943, 8.039, 11.161], [5.697, 9.625, 5.515], [1.774, 3.389, 8.048], [10.612, 2.444, 11.772], [5.662, 4.224, 6.58], [8.562, 4.22, 12.253], [3.788, 7.325, 8.347], [6.398, 8.906, 9.874], [4.827, 3.996, 22.163], [8.327, 9.249, 22.181], [6.577, 1.332, 21.066], [8.327, 0.217, 20.789], [4.876, 2.947, 17.303], [2.009, 6.864, 13.494], [6.579, 7.954, 22.55], [4.828, 2.743, 20.578], [8.331, 7.998, 20.596], [3.809, 0.956, 16.405], [10.123, 7.53, 12.87], [6.575, 5.143, 22.596], [6.574, -0.102, 22.602], [2.402, 1.947, 14.398], [4.693, 5.547, 16.761], [3.842, 7.335, 12.573], [4.629, 4.645, 18.679], [4.754, 7.794, 18.072], [6.233, 6.566, 18.886], [4.827, 0.216, 20.781], [1.994, 7.993, 15.364], [10.315, 5.193, 16.938], [4.827, 9.25, 22.178], [1.327, 0.217, 20.782], [1.327, 3.998, 22.169], [7.203, 5.768, 17.209], [4.829, 7.996, 20.595], [3.662, 0.132, 14.605], [8.326, 3.996, 22.167], [3.293, 8.182, 16.748], [3.077, -0.1, 22.599], [6.372, 7.613, 16.565], [1.334, 4.049, 16.356], [1.49, 9.909, 15.026], [3.079, 6.586, 21.076], [10.074, 2.704, 22.542], [8.92, 6.578, 17.609], [8.648, 4.011, 16.716], [3.072, 2.922, 16.244], [1.174, 2.721, 18.556], [10.08, 7.956, 22.552], [4.787, 1.053, 18.214], [0.619, 6.836, 16.036], [2.826, 3.835, 18.383], [8.328, 5.472, 20.783], [10.076, 1.335, 21.07], [3.498, 6.409, 18.969], [10.079, 6.587, 21.077], [3.079, 5.145, 22.596], [6.836, 1.477, 18.792], [9.932, 1.566, 18.944], [9.178, 0.795, 16.136], [3.008, 1.297, 19.014], [3.078, 2.704, 22.534], [1.322, 2.744, 20.584], [10.078, -0.101, 22.603], [3.077, 1.333, 21.065], [8.327, 2.744, 20.581], [6.67, 4.942, 15.291], [10.077, 5.144, 22.596], [1.329, 5.469, 20.782], [5.393, 9.666, 18.165], [1.328, 7.995, 20.595], [8.349, 2.928, 18.532], [1.327, 9.251, 22.177], [6.578, 6.587, 21.075], [6.576, 2.702, 22.536], [0.344, 1.134, 15.291], [4.846, 6.373, 14.104], [5.774, 8.123, 12.282], [4.828, 5.469, 20.778], [3.077, 7.957, 22.549], [8.334, 9.402, 18.074], [3.778, 8.635, 14.155], [6.214, 8.476, 14.588], [4.197, 3.9, 14.665], [7.198, 2.223, 14.956], [6.768, 4.215, 18.54], [5.638, -0.006, 14.803], [8.315, 9.001, 14.124], [3.283, 3.132, 12.717]]}, "notes_on_the_results": {"known_limit": "Where our DFT code holds a lanthanide's 4f shell in the core, it uses pslibrary's PAW files with an added f projector. That projector was set by agreement with VASP, so a repeat in VASP isn't wholly independent. "}, "run_times": ["melt and quench of 2 cells with the learned potential PET-MAD, 64 runs (153 atoms): 2,595 to 5,361 s each on 4 vCPUs (AMD EPYC, Intel Xeon).", "r²SCAN relaxation in our DFT code, 128 runs (153 atoms): 208 to 2,687 s each on 16 vCPUs (AMD EPYC, Intel Xeon).", "HSE06 single point in our DFT code, 4 runs (153 atoms): 413 to 945 s each on 16 vCPUs (AMD EPYC, Intel Xeon)."]}